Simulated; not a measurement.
{"material": "amorphous Ge₁₆Te₄₂Se₂₉S₁₃", "nominal_atomic_percent": {"Ge": 16.0, "S": 13.0, "Se": 29.0, "Te": 42.0}, "how_its_cells_were_made": "A learned potential (a NEP) cooled 6 melts of about 100 atoms (starting temperature 1200 K) at 0.7 K/ps, under 0.3 GPa, and another, PET-MAD, annealed them. VASP, in r²SCAN+rVV10 without spin, then relaxed each glass's atoms and volume at 0 K. The melts were cooled under a load, which was chosen to bring six trial glasses near their measured densities. So fast a quench leaves more disorder than a real glass has, and the composition may really crystallise or unmix.", "cell": "Number 4 of 6. One cell's values scatter about the glass's.", "atoms_in_the_cell": {"Ge": 16, "S": 13, "Se": 29, "Te": 42}, "structure": {"method": "A learned potential's quench, last relaxed in r²SCAN+rVV10 by our DFT code.", "cubic_cell_side_angstrom": 14.885, "positions_angstrom": {"Ge": [[7.04, 13.65, 4.81], [14.8, 2.36, 2.58], [4.59, 7.24, 9.61], [1.59, 0.5, 0.2], [7.09, 6.19, 0.32], [14.46, 2.94, 8.36], [13.45, 4.15, 5.31], [13.33, 7.86, 5.04], [1.54, 12.11, 9.74], [3.89, 7.33, 1.72], [1.33, 8.19, 3.97], [4.72, 1.15, 5.76], [4.34, 12.71, 7.04], [13.45, 3.32, 11.6], [3.18, 9.6, 8.15], [1.64, 2.62, 5.57]], "S": [[1.12, 10.42, 8.39], [4.94, 5.61, 0.77], [6.52, 13.33, 7.02], [14.74, 13.54, 9.61], [0.44, 8.15, 6.02], [9.2, 0.73, 11.05], [3.67, 2.86, 4.72], [12.94, 2.54, 6.75], [0.73, 4.65, 5.36], [12.15, 2.23, 13.01], [14.38, 1.02, 0.86], [13.98, 1.71, 10.14], [4.16, 10.58, 6.38]], "Se": [[0.55, 0.91, 4.34], [8.14, 0.94, 1.06], [2.92, 7.28, 7.9], [11.94, 10.65, 8.75], [5.87, 12.08, 3.51], [14.53, 5.2, 9.08], [2.11, 10.34, 3.36], [5.3, 9.05, 2.37], [1.77, 2.13, 7.88], [8.34, 6.46, 2.35], [3.25, 2.09, 0.81], [12.44, 4.96, 10.14], [9.16, 4.34, 5.15], [1.51, 11.45, 12.04], [2.43, 13.29, 1.0], [11.94, 9.71, 5.46], [13.93, 4.65, 0.1], [12.14, 13.35, 6.86], [12.77, 3.51, 3.11], [1.24, 0.37, 12.73], [6.55, 1.02, 4.25], [3.13, 6.67, 3.89], [3.71, 13.1, 9.32], [7.76, 4.03, 14.42], [8.22, 3.16, 1.79], [4.7, 9.62, 9.99], [3.29, 14.09, 5.45], [14.21, 7.5, 2.83], [12.17, 6.02, 5.97]], "Te": [[6.57, 7.16, 6.11], [5.08, 13.22, 12.64], [11.53, 4.35, 14.13], [9.4, 3.25, 11.05], [3.87, 6.06, 11.82], [7.05, 0.53, 9.68], [8.31, 10.58, 6.89], [13.92, 12.78, 2.43], [1.79, 3.96, 1.78], [6.63, 5.92, 8.69], [8.04, 10.89, 9.69], [11.77, 7.57, 14.85], [9.52, 6.37, 11.76], [1.81, 7.84, 0.2], [7.98, 11.6, 1.97], [4.8, 14.05, 0.41], [7.54, 11.98, 12.82], [5.1, 2.03, 8.16], [6.2, 10.28, 0.15], [10.9, 11.66, 14.65], [12.24, 8.27, 9.57], [12.88, 10.4, 1.32], [0.44, 4.69, 12.81], [9.59, 13.07, 4.62], [14.5, 14.18, 7.29], [9.65, 7.28, 9.13], [3.37, 8.55, 13.0], [7.63, 8.08, 13.47], [0.23, 11.59, 4.55], [14.72, 13.15, 12.9], [6.67, 4.7, 4.91], [10.79, 14.6, 8.77], [10.81, 0.55, 3.85], [11.14, 9.59, 12.77], [9.63, 8.39, 5.87], [6.77, 4.18, 11.5], [10.14, 8.28, 2.02], [5.71, 1.56, 11.96], [10.62, 0.34, 1.15], [9.4, 3.93, 7.76], [9.01, 1.21, 7.24], [10.55, 11.81, 10.59]]}}, "density": {"method": "The volume that VASP's r²SCAN+rVV10 gave after the learned potential's quench.", "known_error": "It was about 4% under the measured density in 32 chalcogenide glasses and films.", "g_per_cm3": 4.65}, "thermal_conductivity": {"method": "Calculated by the harmonic theory of Allen and Feldman, in r²SCAN+rVV10 without spin, by our plane-wave PAW DFT code. That relaxed the cell's atoms again at its volume, to 0.003 eV/Å, and found its force constants by perturbation theory, at 300 eV and Γ. They were interpolated to 4×4×4 wavevectors. The long-ranged forces of the Born charges are left out in this cell, where the filled and empty levels at that k-point, which may be a defect's, lie within 0.5 eV, and the levels there are smeared by 0.05 eV. A mode's diffusivity sums its couplings to the others by the heat flux, and we gave that sum's delta function a Gaussian's standard deviation of 0.35 meV, which is four spacings of the lower half of the modes. The modes have Bose–Einstein statistics, and the structure is frozen at every temperature. Anharmonicity, the long free paths of sound waves, any electrons' heat and a film's interfaces are left out.", "known_error": "It usually reads low, and it failed its check on changes. For about 35 chalcogenide glasses and films at room temperature, it gave a median of about 0.75 of the measured value, and 0.6 to 1.15 for eight in ten. Most bulk selenides read about 0.7, as did Ge₂Sb₂Te₅, the best-measured film, while one laboratory's films and two Te-rich glasses mostly read high. It followed the changes among bulk Ge–Ga–Se glasses, but among like tellurides it did worse than assuming none. Other temperatures are unchecked, and many such glasses soften or crystallise below 600 K.", "cautions": ["Some of these results are doubtful; see the notes after them."], "at_300_k_w_per_m_k": 0.126, "along_x_y_and_z_at_300_k_w_per_m_k": [0.106, 0.133, 0.14], "by_temperature_w_per_m_k": {"100 K": 0.119, "150 K": 0.123, "200 K": 0.125, "250 K": 0.126, "300 K": 0.126, "400 K": 0.127, "500 K": 0.127, "600 K": 0.127}, "notes_on_the_results": {"cautions": ["In this cell, some interpolated modes away from Γ are imaginary, and are left out."]}}, "run_times": ["r²SCAN+rVV10 relaxation, perturbation theory and Allen–Feldman sums in our DFT code (100 atoms): 1,220 s on 16 vCPUs (AMD EPYC)."]}